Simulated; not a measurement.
{"formula": "KNa2GaO3", "space_group": "Pnma", "property": "band gap", "method": {"name": "HSE06, without phonons or spin–orbit coupling, but for the values that name the coupling", "program": "dft"}, "structure": {"cell": {"a": 6.486, "b": 6.131, "c": 10.15}, "sites": [["K", "4c", 0.1592, 0.25, 0.4653], ["Na", "8d", 0.0108, 0.0095, 0.769], ["Ga", "4c", 0.169, 0.25, 0.0103], ["O", "4a", 0, 0, 0], ["O", "4c", 0.2799, 0.25, 0.1753], ["O", "4c", 0.3289, 0.25, 0.8623]], "relaxed_in": "r²SCAN", "starting_structure": "a calculated one from the Materials Project"}, "values": {"band_gap_eV": 4.31, "gap_type": "direct", "valence_top_at": "Γ", "conduction_bottom_at": "Γ", "least_direct_gap_eV": 4.31, "band_gap_with_spin_orbit_eV": 4.31}, "ground_state": {"method": "r²SCAN", "program": "dft", "energy_above_hull_meV_per_atom": 0, "band_gap_eV": 3.32, "magnetic_order": "none"}, "notes_on_the_results": {"notes": ["Spin–orbit coupling doesn't change the gap in r²SCAN on this structure, and so is taken not to change HSE06's."], "on_the_method": {"known_error": "In our tests on crystals other than halides to which it gave 4 to 6 eV, HSE06 missed 14 measured band gaps by 0.4 eV on average, nearly always too narrow, and 28 edges of absorption by as much, either way."}}, "run_times": {"this_property": ["HSE06 single point with band energies (28 atoms, 18 k-points, bands at 7 k-points): 52 s on 16 vCPUs (AMD EPYC).", "r²SCAN+SOC single point with band energies (28 atoms, 24 k-points, with a search for the band edges over many further k-points): 24 s on 16 vCPUs (AMD EPYC).", "Together these used 20 vCPU-minutes.", "Of these, the runs added for a study of the band edges with spin–orbit coupling (methods run: r²SCAN+SOC) used 6.4 vCPU-minutes.", "A calculation may also rest on runs that weren't added for it."]}}